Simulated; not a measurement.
{"formula": "Cs2ScTe3O12", "space_group": "R-3m", "property": "plasma frequency and Fermi velocity", "method": {"name": "r²SCAN", "program": "The DFT code and BoltzTraP2 26.3.1", "known_error": "In our tests on 28 metals, its plasma frequencies missed the measured ones by 13% in the median and were mostly too high, most of all in the magnets Fe and FeSn, at 1.7 and 2.6 times the measured."}, "notes": ["BoltzTraP2 interpolated the bands from 231 irreducible k-points. The sums over the Fermi surface are at 300 K, without spin–orbit coupling. The plasma frequency is Drude's, unscreened. All electrons are taken to have one mean free path λ, which isn't calculated. Correlations that make electrons heavier are left out.", "These are the figures of the magnetic order that is given, and can change much with that order.", "The remaining notes are on the crystal's structure and ground state.", "Without a U, r²SCAN can turn an insulating oxide or halide with moments into a metal.", "r²SCAN can give a metal moments that are too large, or that the real one lacks, and can choose the wrong order."], "caution": "The crystal's structure or ground state is in some doubt; see the notes after the results.", "structure": {"cell": {"a": 7.289, "c": 18.091}, "sites": [["Cs", "6c", 0, 0, 0.3738], ["Sc", "3a", 0, 0, 0], ["Te", "9d", 0.5, 0, 0.5], ["O", "18h", 0.1306, 0.8694, 0.1871], ["O", "18h", 0.1352, 0.8648, 0.9338]], "relaxed_in": "r²SCAN", "starting_structure": "a calculated one from the Alexandria database"}, "values": {"plasma_frequency_eV": 1.03, "rms_fermi_velocity_1e5_m_per_s": 1.39, "resistivity_times_mean_free_path_1e-16_ohm_m2": 66.8, "lowest_plasma_frequency_eV": 0.73, "highest_plasma_frequency_eV": 1.45, "resistivity_times_mean_free_path_along_best_axis_1e-16_ohm_m2": 36.4, "resistivity_times_mean_free_path_along_worst_axis_1e-16_ohm_m2": 115, "spin_polarisation_of_current_percent": -100}, "ground_state": {"method": "r²SCAN", "program": "dft", "energy_above_hull_meV_per_atom": 0, "magnetic_order": "ferromagnetic", "kind_of_order_is_decided_in_this_method": false}, "notes_on_the_results": {"notes": ["The plasma frequency is 0.73 eV in the ab plane and 1.45 along c, with a root mean square of 1.03.", "The resistivity times λ is 115 × 10⁻¹⁶ Ω m² in the ab plane and 36.4 along c, with a harmonic mean of 66.8.", "The mean plasma frequency is 0.02 eV for the majority spin and 1.03 eV for the minority spin, which add in squares. In these sums the two spins have 0.00 and 0.32 states per eV and atom. With one relaxation time, the current's spin polarisation is 100%, in favour of the minority spin.", "The remaining notes are on the crystal's structure and ground state.", "The magnetic order is undecided, since the lowest states are too close to rank with confidence.", "The ground state's Fermi level lies about 0.2 eV below a gap of about 2.3 eV, with 1 hole between them for every 18 atoms."]}, "run_times": {"this_property": ["r²SCAN single point with band energies, 5 runs (18 atoms, 7×7×7 k-mesh, spin-polarised): from 12 s (bands at 85 k-points) to 57 s (bands at 320 k-points) on 16 vCPUs, summing to 2.2 min.", "BoltzTraP2, band interpolation and Boltzmann transport, 3 runs (18 atoms, 10 bands): from 4 s (40 irreducible k-points) to 6 s (231 irreducible k-points) on 4 vCPUs (AMD EPYC), summing to 14 s.", "Together these used 36 vCPU-minutes."]}}